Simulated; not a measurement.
{"formula": "Ba4AgBi8", "space_group": "Pmm2", "property": "Bader charges", "method": {"name": "r²SCAN+rVV10, with Bader's analysis of the density", "program": "our DFT code", "known_error": "In our tests on over 100 crystals, our DFT code's and VASP's mean charges of an element differed by 0.01 e in the median, and by about 0.3 e at most, in perchlorates, where our DFT code's match a calculation with all the electrons."}, "notes": ["Sites are numbered by element in the order of the structure's list, and are given only where an element's atoms differ by 0.05 e or more.", "A Bader charge is not an oxidation state: in a salt it's usually smaller, and in an alloy it also counts how the atoms share the space.", "Our own script averages the atoms' charges, and gives any maximum of the density on a bond between two like atoms of a non-metal or metalloid to those atoms.", "Electrons between the atoms, as in an electride, count as an atom's unless the density has a maximum there.", "The values leave out spin–orbit coupling."], "structure": {"cell": {"a": 4.718, "b": 5.146, "c": 18.866}, "sites": [["Ba", "1a", 0, 0, 0], ["Ba", "1b", 0, 0.5, 0.4845], ["Ba", "1c", 0.5, 0, 0.2022], ["Ba", "1d", 0.5, 0.5, 0.6971], ["Ag", "1a", 0, 0, 0.7706], ["Bi", "1a", 0, 0, 0.3509], ["Bi", "1a", 0, 0, 0.6227], ["Bi", "1b", 0, 0.5, 0.1585], ["Bi", "1b", 0, 0.5, 0.8541], ["Bi", "1c", 0.5, 0, 0.5136], ["Bi", "1c", 0.5, 0, 0.8551], ["Bi", "1d", 0.5, 0.5, 0.0499], ["Bi", "1d", 0.5, 0.5, 0.3376]], "relaxed_in": "r²SCAN+rVV10", "starting_structure": "a calculated one from the Alexandria database"}, "values": {"mean_charges_e": {"Ba": 1.23, "Ag": -0.3, "Bi": -0.58}, "charges_of_unlike_sites_e": {"Ba1": 1.23, "Ba2": 1.18, "Ba3": 1.21, "Ba4": 1.3, "Bi1": -0.54, "Bi2": -0.83, "Bi3": -0.61, "Bi4": -0.45, "Bi5": -0.44, "Bi6": -0.41, "Bi7": -0.76, "Bi8": -0.57}, "mean_basin_volumes_Å3": {"Ba": 28.9, "Ag": 23.6, "Bi": 39.9}}, "ground_state": {"method": "r²SCAN+rVV10", "program": "our DFT code", "energy_above_hull_meV_per_atom": 44, "magnetic_order": "none"}, "notes_on_the_results": {"notes": ["The remaining notes are on the crystal's structure and ground state.", "Spin–orbit coupling takes the ground state's density of states at the Fermi level from 0.30 to 0.37 per eV per atom."]}, "run_times": {"this_property": ["Our DFT code, r²SCAN+rVV10 single point with Bader charges (13 atoms, 196 k-points): 24 s on 16 vCPUs (AMD EPYC)."]}}